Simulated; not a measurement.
{"formula": "RaPtH6", "space_group": "R-3m", "property": "band gap", "method": {"name": "HSE06, without phonons or spin–orbit coupling, but for the values that name the coupling", "program": "dft", "known_error": "In our tests on nine compounds of Pd, Pt or Ir without moments, none an oxide, fluoride or chloride, HSE06 missed the measured gap by 0.3 eV on average, either way."}, "notes": ["The change that spin–orbit coupling makes to the gap is from HSE06 made self-consistent with it.", "Coordinates of k are in the reciprocal axes of the conventional cell.", "The remaining notes are on the crystal's structure and ground state.", "Nearly all the compounds of Ra from which the hull is built are copies of like elements' compounds, so a missing competing phase is likelier than usual."], "structure": {"cell": {"a": 5.232, "c": 13.031}, "sites": [["Ra", "3a", 0, 0, 0], ["Pt", "3b", 0, 0, 0.5], ["H", "18h", 0.1498, 0.8502, 0.4302]], "relaxed_in": "r²SCAN", "starting_structure": "a guess, made by putting other elements into another crystal's structure, with its cell estimated from like compounds, by learned potentials and a fit to DFT's volumes"}, "values": {"band_gap_eV": 4.2, "gap_type": "indirect", "valence_top_at": "Γ", "conduction_bottom_at": "zone-boundary point k = (0, 0.5, 1)", "least_direct_gap_eV": 4.26, "least_direct_gap_at": "zone-boundary point k = (0, 0.5, 1)", "band_gap_with_spin_orbit_eV": 3.99, "least_direct_gap_with_spin_orbit_eV": 4.16}, "ground_state": {"method": "r²SCAN", "program": "dft", "energy_above_hull_meV_per_atom": 0, "band_gap_eV": 3.63, "band_gap_with_spin_orbit_eV": 3.43, "magnetic_order": "none"}, "run_times": {"this_property": ["HSE06 single point (8 atoms, 4×4×4 k-mesh): 6 s on 16 vCPUs (Intel Xeon).", "HSE06 single point with band energies (8 atoms, 50 k-points, bands at 1 k-point): 7 s on 16 vCPUs (AMD EPYC).", "HSE06+SOC single point with band energies (8 atoms, 50 k-points, bands at 1 k-point): 4.5 min on 16 vCPUs (Intel Xeon).", "Together these used 76 vCPU-minutes."]}}